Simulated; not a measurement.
{"formula": "IrGa", "space_group": "C2/m", "property": "optical response and colour of a metal", "method": {"name": "r²SCAN", "program": "dft", "known_error": "In our tests on 21 metals, its reflectance near 633 nm missed the measured one by 4 percentage points in the median, but by 19 to 28 in copper, TiN and AuAl₂, and in an earlier test by 38 in VN."}, "notes": ["The spectrum is that of independent particles, without local fields or spin–orbit coupling. The free electrons' damping isn't calculated, but taken as 0.1 eV. The transitions between bands are smeared by 0.1 eV, and their lifetimes, which would smooth peaks and dips, are left out.", "A reflectance is a flat surface's at normal incidence, and the colour is that of its mirror reflection in daylight. They and ε are means over polarisations. The film is free-standing and has that mean ε, and the sunlight is AM1.5G. The sphere is far smaller than the wavelength, and a value for a range is a mean over photon energy.", "The lowest plasmon is taken as the first energy at which ε₁ rises through zero with an ε₂ under 2, or under 5 if that zero is sharp. The strongest peak of energy loss can lie far higher. Over 8 eV ε₁ often grazes zero, so the plasmon can be many eV wide, and another zero could have counted. Its energy hasn't been tested against measurement."], "caution": "The crystal's structure or ground state is in some doubt; see the notes after the results.", "values": {"unscreened_plasma_energy_of_free_electrons_eV": 4.9, "least_unscreened_plasma_energy_over_polarisations_eV": 3.81, "polarisation_of_plasmon_and_onset": "in the direction in which the crystal conducts best", "lowest_plasmon_eV": 20.46, "interband_onset_eV": null, "reflectance_percent": {"450 nm": 51, "550 nm": 50, "633 nm": 48, "650 nm": 47}, "permittivity_at_633_nm": {"ε1": 7.1, "ε2": 19}, "interband_ε2": {"0.5 eV": 44, "0.75 eV": 32, "1 eV": 20, "1.25 eV": 15, "1.5 eV": 16, "2 eV": 19, "3 eV": 13, "5 eV": 9.7}, "colour_CIELAB": {"L*": 76, "a*": -1, "b*": -1, "C*": 2}, "sunlight_absorbed_by_an_opaque_piece_percent": 46, "daylight_through_a_10_nm_film_percent": 23, "width_of_hyperbolic_range_eV": 0.0, "absorption_of_a_small_sphere_in_water_um2_per_um3": {"400 to 700 nm": 13, "700 to 1350 nm": 6.7}, "mean_interband_ε2_from_800_to_2500_nm": 23}, "structure": {"cell": {"a": 9.315, "b": 2.905, "c": 4.382, "beta": 106.94}, "sites": [["Ir", "4i", 0.1228, 0, 0.2958], ["Ga", "4i", 0.381, 0, 0.1992]], "relaxed_in": "r²SCAN", "starting_structure": "a calculated one from the Alexandria database"}, "ground_state": {"method": "r²SCAN", "program": "dft", "energy_above_hull_meV_per_atom": 66, "magnetic_order": "none"}, "notes_on_the_results": {"notes": ["The free electrons' plasma energy is 4.90 eV (5.7 at 24° from c, 5.0 along b and 3.8 at 41° from a). The plasmon is given for light polarised in the direction in which the crystal conducts best. That polarisation's ε₁ first rises through zero at 1.40 eV, but with an ε₂ of 18 that is too damped to count as a plasmon. The lowest zero that is sharp, or has little loss, is the plasmon at 20.46 eV.", "Up to 8 eV, the mean ε₂ of the transitions between bands has local peaks of 20 at 2.2 eV and 11 at 7.1 eV. For light polarised in the direction in which the crystal conducts best, the ε₂ of the transitions between bands is already over 1 at 0.3 eV, the lowest energy that is looked at, so no onset is given. A clear window, in which it stays under 1 just above the plasmon, is looked for only where the plasmon lies under 5 eV.", "At 633 nm, by axis, ε is 3.1 + 28i at 17° from a, 5.6 + 13i along b and 13 + 16i at 34° from c. Depending on the polarisation, the reflectance runs from 42 to 57%, a contrast of 16 points by the unrounded values.", "The absorption of a small sphere of it in water has no strong, clear peak between 0.5 and 5 eV, but rises to 35 μm² per μm³ by 5 eV. The sphere's plasmon needs ε₁ near −3.5 and a small ε₂.", "From 2.10 eV to 4.41 eV, ε₁ is negative for one polarisation and positive for another, and that is the widest of several such stretches. But to count as hyperbolic it has to be larger in size than ε₂ in both, and no such range is 0.05 eV wide. Within that stretch it comes nearest at 2.92 eV, where ε is −5.2 + 15i at 30° from c and 5.0 + 14i at 47° from a.", "The remaining notes are on the crystal's structure and ground state.", "The crystal lies 66 meV per atom above another structure of this formula, one built by analogy with a form of ZrIr, in space group C2/m too but with its atoms arranged differently.", "Another structure of this formula, a measured one (COD 1523837) in space group Pm-3m, lies 56 meV per atom below the crystal."]}, "run_times": {"this_property": ["r²SCAN single point with independent-particle optics (4 atoms, 1,024 k-points, 60 bands, k·p interpolation between the k-points): 49 s on 4 vCPUs (Intel Xeon)."]}}